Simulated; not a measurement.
{"film": "amorphous In–Ga–Zn oxide (In:Ga:Zn = 1:1:4)", "defect": "an oxygen vacancy", "method": "Plane-wave PAW DFT in VASP 6.6.1, with the potentials In_d, Ga_d_GW, Zn, O and H, at 450 eV, in a periodic amorphous cell of about 72 metal atoms, made self-consistent at the one k-point (¼, ¼, ¼). Each run begins with a rough one in PBEsol, which in a charged cell gives a BRMIX warning, as it starts from neutral atoms. Every run is a single point at a structure that r²SCAN relaxed in our DFT code, in a cell that a learned potential had quenched. A defect's structure is a minimum from a search about one site. It needn't be the lowest there, nor its charge the stable one. The cell has one defect for about 100 O, and a uniform background cancels any charge. Its O are matched to the perfect film's by the least movement, which also names any vacant site, and a distance from the defect is from the nearest of that site and its H. r²SCAN and LAK are meta-GGAs, and HSE06 is a screened hybrid. A quadrupole coupling, as NMR sees it, is C_Q = eQV_zz/h, where V_zz is the largest principal value in size of the electric field gradient at the nucleus, with the atoms at rest and no spin. η is that tensor's asymmetry, from 0 to 1, and near 1 the sign of C_Q means little. Q is 2.85783 for ²H, −25.58 for ¹⁷O, 772 for ¹¹⁵In, 107 for ⁷¹Ga and 122 for ⁶⁷Zn, in mb (Pyykkö, Mol. Phys. 116, 1328, 2018), the last good to 8%. The cores are frozen, so their polarisation is left out. The atoms described are any H, any hydroxyl's O, the nearest metal to any H on metal and, where electrons are trapped, the nearby metal or pair of metals whose spheres gain most s electrons in r²SCAN. Beside an H, those must also match the metals that hold the electrons in our DFT code. If that leaves no O or no metal, the most changed one is added, which is that within 4 Å whose 1s level the defect moves most, up or down. In, Ga and Zn count as bonded to O within 2.65, 2.35 and 2.5 Å, and to H within 2.45, 2.2 and 2.25, and H to O within 1.3.", "film's_making": "The film is modelled by 6 cubic, periodic and stoichiometric cells of 156 atoms, with no surface and no hydrogen of their own. A learned potential cooled each from a melt, at 10 K/ps from 1,900 to 700 K, at no pressure. 2 more of this film's cells were dropped for beginning to crystallise. r²SCAN relaxed the cells to zero pressure, though a cube keeps a shear stress of about 1 GPa, and aged them: it put a vacancy (neutral, and +2) or a proton at each O, or a hydride beside each metal atom, relaxed, undid that and relaxed again, and kept any form that was over 0.04 eV lower with no O–O or metal–metal bond. A wider search can still find lower ones. A sputtered or ALD film isn't made so, and its structure may differ.", "known_errors": "Against PySCF's r²SCAN with all electrons in 11 small molecules, the gradients at In, Ga and Zn were on average 10 to 12% too small with the usual potentials, and 2 to 4% with semicore ones, which free the next s and p shells. With either they were about 4% too small at O, and 3% too large at H. In four cells of amorphous InGaZnO₄, semicore potentials raised In's by 10%, Ga's by 9% and Zn's by 4%. No value here is corrected for that. In five defects' cells with the usual potentials, a cutoff of 600 eV or four k-points moved an element's in r²SCAN by under 1% on average. No larger cell was tried, and no second code has repeated a film.", "lab_check": "Against seven measured couplings of Zn, Ga and O in crystalline oxides and hydroxides, r²SCAN's median miss was 20%, which misses our bar of 15%, LAK's 20% and HSE06's 18%. r²SCAN's were 20 to 26% too small at three Ga, 43% at the one Zn, and up to 17% too large at three O. With semicore potentials, which we tried afterwards, its median miss was 18%. We found none at In or H, or in a film.", "series": "Quadrupole couplings: oxygen vacancies in amorphous In–Ga–Zn oxide (In:Ga:Zn = 1:1:4)", "cell": {"name": "cell 2, site 98", "atoms_with_no_defect": "In12 Ga12 Zn48 O84", "side_Å": 12.43, "film's_density_g/cm³": 5.7}, "charge": "0", "metals_about_the_vacant_site_in_the_perfect_film": "InGaZn2", "atoms_within_4_Å_of_the_defect_or_described_below,_by_their_numbers_in_this_cell,_xyz_in_Å": "the vacant site: 0.00 0.00 0.00; Ga 23: 0.87 -0.85 1.02; Zn 53: -0.99 0.91 1.07; In 1: 1.01 0.48 -2.13; Zn 52: -1.67 -1.17 -1.56; O 74: 1.12 -2.44 -0.26; O 91: -1.98 0.68 -1.88; O 107: 0.41 2.32 -1.62; O 97: 0.03 -1.32 -2.59; O 130: 1.20 0.20 2.67; O 89: -2.39 -0.47 2.03; O 80: 2.92 0.21 -1.26; O 104: -0.04 -2.36 2.15; O 105: -2.45 2.05 0.40; O 140: -2.11 -2.45 -0.14; Zn 31: -1.31 2.85 -0.99; O 81: 2.89 -1.10 1.21; Zn 63: 3.27 0.83 0.62; O 131: -0.40 2.45 2.37; Zn 24: -0.48 -3.40 0.44; Zn 41: 1.57 2.09 2.48; O 83: 2.56 2.60 0.91; Zn 48: 1.42 -2.65 -2.25; Ga 16: -3.40 -1.47 0.80; Ga 22: -1.43 -1.62 3.14; Zn 32: -3.62 1.29 -0.99", "nuclei": [{"nucleus": "¹⁷O of atom 130", "is": "the most changed O within 4 Å", "neighbours_(and_how_many_O_each_metal_has)": "Ga at 1.81 Å (4 O), Zn at 1.94 Å (4 O), Ga at 1.98 Å (4 O)", "from_the_defect_Å": 2.94, "in_the_perfect_film": "Ga at 1.83 Å (4 O), Ga at 1.94 Å (5 O), Zn at 1.96 Å (4 O)", "moved_from_there_Å": 0.17, "in_the_perfect_film_in_r²SCAN": {"C_Q_MHz": 4.89, "η": 0.31}, "C_Q_MHz": {"r²SCAN": 4.92, "LAK": 4.67, "HSE06": 5.03}, "η": {"r²SCAN": 0.33, "LAK": 0.32, "HSE06": 0.34}}, {"nucleus": "⁷¹Ga of atom 23", "is": "a metal with a share of the trapped electrons", "neighbours": "O at 1.98, 2.04, 2.06 and 2.09 Å; nearest metal Zn at 2.57 Å", "from_the_defect_Å": 1.59, "in_the_perfect_film": "O at 1.84, 1.94, 1.94, 1.98 and 2.01 Å; nearest metal Zn at 2.83 Å", "moved_from_there_Å": 0.28, "s_electrons_gained_in_r²SCAN": 0.12, "in_the_perfect_film_in_r²SCAN": {"C_Q_MHz": 18.3, "η": 0.39}, "C_Q_MHz": {"r²SCAN": 22.7, "LAK": 23.7, "HSE06": 23.4}, "η": {"r²SCAN": 0.34, "LAK": 0.42, "HSE06": 0.37}}, {"nucleus": "⁶⁷Zn of atom 53", "is": "a metal with a share of the trapped electrons", "neighbours": "O at 1.96, 2.09 and 2.19 Å; nearest metal Ga at 2.57 Å", "from_the_defect_Å": 1.72, "in_the_perfect_film": "O at 1.93, 1.94, 2.01 and 2.12 Å; nearest metal Zn at 2.85 Å", "moved_from_there_Å": 0.22, "s_electrons_gained_in_r²SCAN": 0.06, "in_the_perfect_film_in_r²SCAN": {"C_Q_MHz": -19.3, "η": 1.0}, "C_Q_MHz": {"r²SCAN": -23.5, "LAK": -24.8, "HSE06": -24.8}, "η": {"r²SCAN": 0.72, "LAK": 0.7, "HSE06": 0.68}}], "other_atoms_within_4_Å": {"columns": "the atom (and its neighbours), its distance from the defect in Å, C_Q in MHz in the perfect film in r²SCAN, the same here in r²SCAN, LAK and HSE06, and η here in r²SCAN", "rows": ["In 1 (4 O, was 5 O) 2.41 -163 -201 -200 -212 0.35", "Zn 52 (4 O, was 5 O) 2.57 -15.9 -18.0 -18.3 -19.0 0.65", "O 74 (GaZn3) 2.70 -2.16 -1.82 -1.81 -1.84 0.25", "O 91 (Zn4) 2.82 -2.36 -2.69 -2.60 -2.76 0.52", "O 107 (In2Zn) 2.86 4.51 5.24 4.85 5.51 0.48", "O 97 (In2Zn2) 2.91 3.12 3.43 3.28 3.56 0.77", "O 89 (Ga2Zn2) 3.17 2.87 2.65 2.63 2.78 0.87", "O 80 (InZn3) 3.19 2.87 2.92 2.81 3.05 0.72", "O 104 (Ga2Zn2) 3.19 -2.32 -2.06 -1.98 -2.17 0.78", "O 105 (Zn4) 3.22 -2.29 -2.67 -2.58 -2.71 0.44", "O 140 (GaZn3) 3.24 -2.78 -2.36 -2.28 -2.46 0.70", "Zn 31 (5 O) 3.29 -27.2 25.9 26.6 26.6 0.92", "O 81 (Ga2Zn2) 3.32 3.96 4.28 4.13 4.34 0.19", "Zn 63 (4 O) 3.43 -17.9 -18.7 -18.9 -19.5 0.37", "O 131 (GaZn3) 3.43 2.11 2.52 2.44 2.58 0.54", "Zn 24 (4 O) 3.47 22.9 20.4 20.9 20.8 0.79", "Zn 41 (4 O) 3.61 16.2 14.4 14.8 14.9 0.63", "O 83 (Zn3) 3.76 -3.88 -3.79 -3.59 -3.95 0.67", "Zn 48 (4 O) 3.76 -17.4 -18.0 -18.3 -18.6 0.39", "Ga 16 (4 O) 3.79 11.7 11.1 11.1 11.5 0.44", "Ga 22 (4 O) 3.81 10.0 9.9 9.7 10.1 0.33", "Zn 32 (4 O) 3.97 -14.6 -14.9 -15.1 -15.6 0.74"]}, "run_times": ["r²SCAN ground state, with core levels and field gradients, in VASP, 2 runs (155 to 156 atoms): 507 to 633 s each on 16 vCPUs (AMD EPYC, Intel Xeon).", "LAK ground state, with core levels and field gradients, in VASP (155 atoms): 1,456 s on 16 vCPUs (AMD EPYC).", "HSE06 ground state, with core levels and field gradients, in VASP (155 atoms): 3,102 s on 16 vCPUs (Intel Xeon)."]}